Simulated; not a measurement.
{"formula": "NbCrPd14", "space_group": "P4/mmm", "property": "altermagnetism and spin splitting", "method": {"name": "r²SCAN", "program": "dft", "known_error": "Its classing of a given order agreed with a second analysis for all 137 antiferromagnets in our tests, so it is as sure as the calculated order and structure."}, "notes": ["The remaining notes are on the crystal's structure and ground state.", "r²SCAN puts the magnetic metals Cr, Fe and Co too low in energy beside many of their compounds, so one that has been made can seem unstable, most of all where that element is among its competing phases.", "r²SCAN can give a metal moments that are too large, or that the real one lacks, and can choose the wrong order."], "structure": {"cell": {"a": 5.543, "c": 7.799}, "sites": [["Nb", "1a", 0, 0, 0], ["Cr", "1c", 0.5, 0.5, 0], ["Pd", "1b", 0, 0, 0.5], ["Pd", "1d", 0.5, 0.5, 0.5], ["Pd", "2e", 0, 0.5, 0.5], ["Pd", "2f", 0, 0.5, 0], ["Pd", "8r", 0.2493, 0.2493, 0.2436]], "relaxed_in": "r²SCAN", "starting_structure": "a calculated one from the Alexandria database"}, "values": {"is_altermagnet": false, "largest_spin_moment_within_a_sphere_μB": 3.29}, "ground_state": {"method": "r²SCAN", "program": "dft", "energy_above_hull_meV_per_atom": 25, "magnetic_order": "antiferromagnetic"}, "notes_on_the_results": {"notes": ["In the calculated order, spins are parallel out to 5.54 Å, and opposed in all of the Cr–Cr pairs at 7.80 Å and in none at 7.84 Å. The real crystal's pattern can be another.", "It isn't an altermagnet, since a translation takes one spin's atoms to the other's, which makes the two spins' bands the same at every k-point. None of the orders that were searched is one."]}}